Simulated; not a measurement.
{"formula": "MnRhPdAl", "space_group": "I-4m2", "property": "plasma frequency and Fermi velocity", "method": {"name": "r²SCAN", "program": "The DFT code and BoltzTraP2 26.3.1", "known_error": "In our tests on 28 metals, its plasma frequencies missed the measured ones by 13% in the median and were mostly too high, most of all in the magnets Fe and FeSn, at 1.7 and 2.6 times the measured."}, "notes": ["BoltzTraP2 interpolated the bands from 168 irreducible k-points. The sums over the Fermi surface are at 300 K, without spin–orbit coupling. The plasma frequency is Drude's, unscreened. All electrons are taken to have one mean free path λ, which isn't calculated. Correlations that make electrons heavier are left out.", "These are the figures of the magnetic order that is given, and can change much with that order.", "The remaining notes are on the crystal's structure and ground state.", "r²SCAN can give a metal moments that are too large, or that the real one lacks, and can choose the wrong order."], "caution": "The crystal's structure or ground state is in some doubt; see the notes after the results.", "values": {"plasma_frequency_eV": 3.52, "rms_fermi_velocity_1e5_m_per_s": 6.62, "resistivity_times_mean_free_path_1e-16_ohm_m2": 26.8, "lowest_plasma_frequency_eV": 3.38, "highest_plasma_frequency_eV": 3.78, "resistivity_times_mean_free_path_along_best_axis_1e-16_ohm_m2": 23.2, "resistivity_times_mean_free_path_along_worst_axis_1e-16_ohm_m2": 29.1}, "structure": {"cell": {"a": 4.15, "c": 6.507}, "sites": [["Mn", "2a", 0, 0, 0], ["Rh", "2c", 0, 0.5, 0.25], ["Pd", "2d", 0, 0.5, 0.75], ["Al", "2b", 0, 0, 0.5]], "relaxed_in": "r²SCAN", "starting_structure": "a calculated one from the Alexandria database"}, "ground_state": {"method": "r²SCAN", "program": "dft", "energy_above_hull_meV_per_atom": 65, "magnetic_order": "antiferromagnetic"}, "notes_on_the_results": {"notes": ["The plasma frequency is 3.38 eV in the ab plane and 3.78 along c, with a root mean square of 3.52. On their own k-mesh, these sums have 0.15 states per eV and atom at the Fermi level.", "The resistivity times λ is 29.1 × 10⁻¹⁶ Ω m² in the ab plane and 23.2 along c, with a harmonic mean of 26.8.", "The remaining notes are on the crystal's structure and ground state.", "The crystal's relaxation began in space group F-43m with 4 atoms in the primitive cell, and didn't keep that symmetry.", "Against the structure on which the magnetic orders were first compared, the lowest one's relaxation strains the crystal by up to 6.9%."]}, "run_times": {"this_property": ["r²SCAN single point with band energies, 3 runs (8 atoms, 2,048 k-points, spin-polarised): from 25 s (bands at 75 k-points) to 38 s (bands at 320 k-points) on 16 vCPUs (AMD EPYC), summing to 96 s.", "BoltzTraP2, band interpolation and Boltzmann transport, 2 runs (8 atoms, 8 bands): 8 s (168 irreducible k-points) and 9 s (75 irreducible k-points) on 4 vCPUs (AMD EPYC).", "Together these used 27 vCPU-minutes."]}}